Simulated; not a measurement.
{"formula": "FeHC5O4", "space_group": "C2/m", "property": "electric field gradients and quadrupole couplings", "method": {"name": "r²SCAN", "program": "dft", "known_error": "In our tests on 74 crystals, none a known magnet or with a U, 83 quadrupole couplings lay typically 10% from the measured ones, but small ones can be far off, and in four salts with nearly degenerate d orbitals Fe's Mössbauer splittings were mostly 1.6 to 3 times too large."}, "notes": ["The gradients are for atoms at rest. Vzz is the tensor's principal value of largest size. A coupling is the size of eQVzz/h, for the isotope's tabulated quadrupole moment Q (Stone, IAEA, INDC(NDS)-0833, 2021). A site's number counts its element's sites in the structure's order.", "Our tests had no ²H. Where water or a CH₃, NH₃ or NH₄ group turns, a measured coupling is an average, and can be far smaller.", "The remaining notes are on the crystal's structure and ground state.", "Without a U, r²SCAN can turn an insulating oxide or halide with moments into a metal.", "r²SCAN can give a metal moments that are too large, or that the real one lacks, and can choose the wrong order."], "caution": "The crystal's structure or ground state is in some doubt; see the notes after the results.", "structure": {"cell": {"a": 6.183, "b": 17.401, "c": 4.611, "beta": 116.25}, "sites": [["Fe", "4g", 0, 0.2092, 0], ["H", "4i", 0.1908, 0, 0.4371], ["C", "4i", 0.3288, 0, 0.6844], ["C", "8j", 0.0893, 0.4297, 0.1618], ["C", "8j", 0.2122, 0.3603, 0.3504], ["O", "8j", 0.201, 0.135, 0.347], ["O", "8j", 0.2384, 0.3004, 0.2065]], "relaxed_in": "r²SCAN", "starting_structure": "a measured one from the Crystallography Open Database"}, "values": {"sites": {"Fe": {"Vzz_1e21_V_per_m2": 14.3, "asymmetry": 0.46}, "H": {"Vzz_1e21_V_per_m2": 2.85, "asymmetry": 0.04, "isotope": "2H", "quadrupole_coupling_size_MHz": 0.197, "highest_NQR_line_MHz": 0.15}, "C1": {"Vzz_1e21_V_per_m2": 3.54, "asymmetry": 0.15}, "C2": {"Vzz_1e21_V_per_m2": 2.22, "asymmetry": 0.48}, "C3": {"Vzz_1e21_V_per_m2": 3.66, "asymmetry": 0.52}, "O1": {"Vzz_1e21_V_per_m2": -12.8, "asymmetry": 0.51, "isotope": "17O", "quadrupole_coupling_size_MHz": 7.92, "highest_NQR_line_MHz": 2.27}, "O2": {"Vzz_1e21_V_per_m2": -14.8, "asymmetry": 0.65, "Vzz_axis": "at 90° to its shortest bond (to C)", "isotope": "17O", "quadrupole_coupling_size_MHz": 9.19, "highest_NQR_line_MHz": 2.58}}}, "ground_state": {"method": "r²SCAN", "program": "dft", "energy_above_hull_meV_per_atom": 166, "magnetic_order": "ferromagnetic", "kind_of_order_is_decided_in_this_method": false}, "notes_on_the_results": {"notes": ["By Löwdin's projections, O1's p orbital along the axis of Vzz holds 1.82 electrons, and the two across it 1.51 each on average; O2's p orbital along the axis of Vzz holds 1.87 electrons, and the two across it 1.54 each on average. These counts move charge from anions to cations, so they compare only between sites with like neighbours, and to about 0.03 electron. In our tests such counts followed large changes of a gradient, but not always those of about 10%.", "At Fe, H, C1, C2 and C3, a coarser mesh of k-points may change the gradient by up to a quarter, or by 0.04 × 10²¹ V/m² where it is small.", "The gradients are those of the magnetic state, whose order, uneven filling of the orbitals or slight distortion can give a site a gradient or an asymmetry that the structure's symmetry forbids. Where it makes a site's atoms differ, the largest is given. Vzz runs from −12.8 to −12.4 at O1, from −14.8 to −14.3 at O2 and from +3.18 to +3.66 at C3. An NQR line leaves out the hyperfine field of that order, which would split it.", "The remaining notes are on the crystal's structure and ground state.", "A distortion to a lower symmetry strains the crystal by up to 0.2% and shifts atoms by up to 0.05 Å, which is averaged out in the structure that is given."]}, "run_times": {"this_property": ["r²SCAN single point with electric field gradients, 2 runs (44 atoms, spin-polarised): 2.8 min (144 k-points) and 3.4 min (240 k-points) on 16 vCPUs (AMD EPYC).", "r²SCAN single point (44 atoms, 220 k-points, spin-polarised): 5.1 min on 16 vCPUs (AMD EPYC).", "Together these used 3.0 vCPU-hours."]}}